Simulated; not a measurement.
{"reaction": "[Cu(C₂H₃O₂)(H₂O)₅]⁺ + C₂H₃O₂⁻ ⇌ [Cu(C₂H₃O₂)₂(H₂O)₃] + 2 H₂O", "what": "Binding of C₂H₃O₂⁻, to give Cu(II) with 2 × acetate, at a net charge of 0", "ligand": {"name": "acetate", "as_a_neutral_molecule": "C₂H₄O₂", "SMILES_without_its_movable_protons,_and_with_its_donors_numbered": "[O-:1]C(C)=[O:2]"}, "about": "An equilibrium in water at 25 °C and infinite dilution, of the sort that decides what wet etches, cleans and polishes dissolve and keep in solution. A complex here has one central atom, and is given in its lowest form found, with whatever number of bound waters that has. Ions and ligands are crossed to fill series, so many of these species would really precipitate, polymerise or react further, or form too slowly to be seen, and none of that is considered.", "series": ["Binding of C₂H₃O₂⁻, to give M(II) with 2 × acetate, at a net charge of 0", "Binding of L, with a charge of −1, to give Cu(II) with 2 × L, at a net charge of 0", "Binding of C₂H₃O₂⁻, to give Cu(II) with n × acetate, at a net charge of +2 − n"], "method": {"solvent": "There are two models of the water, both inside a continuum. The fuller one gives each solute 12 explicit outer waters, beyond any that are bound to its centre. The other has no outer waters. The continuum has no hydrogen bonds, and hydrates small or highly charged ions too weakly, so without outer waters a reaction that neutralises charge is often too favourable by many powers of ten.", "structures": "The learned potential OrbMol-v2, with a cheap continuum and corrections from DFT, searched the number of bound waters, the donors, the protons' places, the shape and the conformation. The lowest forms were then relaxed in B3LYP-D4 by PySCF, in C-PCM water with SMD's radii, with def2-SVP on H to F, def2-TZVP on heavier atoms (less the main groups' f functions), and diffuse functions on N, chalcogens and halogens. They were ranked by their free energy in ωB97M-V, the main method, less 8 kJ/mol for each bound water, which is our estimate of its gain from outer waters. The lowest was given outer waters, as were any close second and any likely form with one or two more bound waters, which may last only among outer ones. The lowest of those was then taken, by that method and the potential's vibrations, or by DFT's own where those were in doubt. It's used in every method. The model with no outer waters uses the form from which that cluster was begun, which needn't be its own lowest. Except under its clusters, a species is described below as it is with no outer waters.", "outer_waters": "The learned potential searched about 250 arrangements of the outer waters on that form, and B3LYP-D4 relaxed the whole of the likeliest cluster in which the solute keeps its protons and ligands. Its vibrations are from one-sided differences of DFT's forces, less the potential's estimate of their anharmonic error. A solute X has the chemical potential of X(H₂O)₁₂, less that of (H₂O)₁₂ at a twelfth of the liquid's concentration. One minimum so stands for the liquid's many arrangements. Bound waters may come off as it relaxes, which leaves more than 12 outer ones, and those further ones are subtracted at water's own chemical potential. The solute's conformation isn't searched again among the waters, so it may keep an inner hydrogen bond that they would really open. A free ligand, or an ion with only water's ligands, usually has the mean of two or three independent searches. Any CCSD(T) value with outer waters is ωB97M-V's, plus what CCSD(T) changes in the reaction without them, in which each proton is for this counted as H₃O⁺ less H₂O. There is none if a species has another form among the waters.", "free_energies": "All methods share the terms for nuclear motion: a rigid rotor with B3LYP-D4's unscaled harmonic vibrations, from differences of its forces, with Grimme's free-rotor entropy for modes under about 100 cm⁻¹. Small imaginary wavenumbers, which waters' nearly free turns often give, count as real. The terms include the spin's multiplicity and the symmetry number, which for a complex and its clusters is that of its donors on the nearest ideal polyhedron, halved if it's chiral and its ligand isn't. A linear complex has the whole molecule's, if that is larger. Other forms, conformers and orbital degeneracy aren't counted. Solutes are at 1 mol/L, and water is the pure liquid.", "energies": "Final energies are single points by PySCF, in the def2-TZVPD basis with density fitting, in SMD's continuum of water at 25 °C, with SMD18's radii for Br and I and at least 2 Å for each metal. Elements past Kr have def2's scalar-relativistic core potentials, and there is no other relativity, no spin–orbit coupling and no counterpoise correction. The second continuum is C-PCM, with 1.2 times the van der Waals radii (1.32 Å for H, and at least 2.4 Å for metals) and no surface tensions. The values in a vacuum are on the same structures. There most ions with two or more negative charges don't bind their last electrons, which only the basis holds in. Open shells are unrestricted. Several fillings of the centre's open shell were tried where its levels lie close.", "water": "With outer waters, a water molecule's chemical potential is the step from (H₂O)₁₂ to (H₂O)₁₃, by the means of about 16 searches of each. Without them, it's that of one molecule in the continuum, at 55.34 mol/L.", "properties": "Charges, spins and Wiberg's bond orders are of ωB97M-V's orbitals in SMD, in intrinsic atomic orbitals that are built on the free atoms' Hartree–Fock orbitals. The frontier levels are that calculation's too, where the lowest empty one is often a diffuse state, and the dipole is about the centre of mass.", "tests": "Of 464 species that were searched again with twice the starts, 13 came out over 14 kJ/mol lower with outer waters, which is 2.5 powers of ten in a constant, and 13 as much higher. The largest fall was 25 kJ/mol. Of 925 searches of outer waters on ions that had several, 1 ended over 25 kJ/mol above their middle one, or the lower of two. Such a stray is left out, but wouldn't be noticed in a complex with a ligand, which nearly always has only one. In 189 reactions with no outer waters, ωB97M-V/def2-QZVPPD was 2.9 kJ/mol from the main method on average (4.2% of their free energies' mean size). In 189 reactions with no outer waters, ωB97M-V by Psi4 was 0.9 kJ/mol from the main method on average (1.3% of their free energies' mean size).", "runs": "The runs below include those on rival forms, whose warnings needn't apply to the forms that are used."}, "results": [{"model": "with 12 outer waters", "equation": "[Cu(C₂H₃O₂)(H₂O)₅]⁺ + C₂H₃O₂⁻ ⇌ [Cu(C₂H₃O₂)₂(H₂O)₃] + 2 H₂O", "known_error": "Against 553 binding constants that were measured, or follow from measured constants, ωB97M-V's values with 12 outer waters were 2.5 powers of ten off on average (50% of their mean size), with a mean error of +1.8. The other methods' average misses were: PBE0-D3(BJ) 3.3, r²SCAN-D4 2.9, CCSD(T) 2.5 (on 131). Between like-charged cases that differ only in the ion or the ligand, the 2741 changes were off by 67% of their measured mean size, and 92% of the 1754 of a power of ten or more had the right sign. Within one oxidation state, the 2708 changes were off by 67% of their measured mean size, and 92% of the 1736 of a power of ten or more had the right sign. The check of ωB97M-V, whose marks were 2 powers of ten, 50% and 85%, was missed. For the 270 with a ligand that we class, like this one, as binding by one donor, the mean error was +0.3, with a standard deviation of 1.9. For the 47 with this case's charges, the mean error was +0.0, with a standard deviation of 2.1. For the 59 with this ion, the mean error was +2.8, with a standard deviation of 2.0. For the 17 with this ligand, the mean error was +0.6, with a standard deviation of 1.3.", "scatter": "Independent searches of one solute's outer waters scatter by about 6 kJ/mol, which here is a standard deviation of about 1.5 in the value.", "log₁₀ K of binding": {"ωB97M-V": 2.3, "PBE0-D3(BJ)": 2.9, "r²SCAN-D4": 3.0}, "agreement": "The 3 methods agree in sign, and span 0.7, or 30% of ωB97M-V's value. They share the structures and the model of the water, whose errors aren't in that spread."}, {"model": "with no outer waters", "equation": "[Cu(C₂H₃O₂)(H₂O)₅]⁺ + C₂H₃O₂⁻ ⇌ [Cu(C₂H₃O₂)₂(H₂O)₃] + 2 H₂O", "known_error": "Against 553 binding constants that were measured, or follow from measured constants, ωB97M-V's values with no outer waters were 9.3 powers of ten off on average (185% of their mean size), with a mean error of +9.3. The other methods' average misses were: PBE0-D3(BJ) 10.0, r²SCAN-D4 10.1, LC-ωPBE-D3(BJ) 10.4, CCSD(T) 9.1 (on 188). Between like-charged cases that differ only in the ion or the ligand, the 2741 changes were off by 121% of their measured mean size, and 93% of the 1754 of a power of ten or more had the right sign. Within one oxidation state, the 2708 changes were off by 120% of their measured mean size, and 93% of the 1736 of a power of ten or more had the right sign. The check of ωB97M-V, whose marks were 2 powers of ten, 50% and 85%, was missed. For the 270 with a ligand that we class, like this one, as binding by one donor, the mean error was +6.9, with a standard deviation of 5.1. For the 47 with this case's charges, the mean error was +7.4, with a standard deviation of 4.2. For the 59 with this ion, the mean error was +9.6, with a standard deviation of 5.4. For the 17 with this ligand, the mean error was +5.8, with a standard deviation of 2.4.", "log₁₀ K of binding": {"ωB97M-V": 7.5, "PBE0-D3(BJ)": 8.6, "r²SCAN-D4": 9.1, "LC-ωPBE-D3(BJ)": 8.7}, "agreement": "The 4 methods agree in sign, and span 1.6, or 21% of ωB97M-V's value. They share the structures and the model of the water, whose errors aren't in that spread.", "in_another_continuum": {"ωB97M-V in C-PCM": 11.4}}], "free_energy's_parts_kJ_per_mol": {"ωB97M-V energy in a vacuum": -509.6, "ωB97M-V SMD solvation": 467.8, "B3LYP-D4 nuclear motion, with spin and symmetry": -1.2, "total with no outer waters": -43.1, "ωB97M-V change to the model with outer waters": 30.0, "total with 12 outer waters": -13.1}, "species": [{"species": "[Cu(C₂H₃O₂)(H₂O)₅]⁺", "spin": "doublet", "spins_tried": ["doublet"], "ωB97M-V_⟨S²⟩": 0.752, "coordination_number": 6, "shape": "octahedral", "opposite_each_other": ["H₂O and H₂O", "H₂O and H₂O", "H₂O and carboxyl O of C₂H₃O₂"], "bonds_to_the_centre": [{"donor": "carboxyl O of C₂H₃O₂", "B3LYP-D4_lengths_Å": [1.958], "ωB97M-V_bond_orders": [0.26]}, {"donor": "H₂O", "B3LYP-D4_lengths_Å": [2.025, 2.041, 2.061, 2.359, 2.365], "ωB97M-V_bond_orders": [0.19, 0.16, 0.15, 0.07, 0.06]}], "ωB97M-V_charges_e": {"Cu": 1.44, "C₂H₃O₂": -0.7, "H₂O, on average": 0.05}, "ωB97M-V_spin_on_the_centre": 0.78, "most_positive_proton": {"on": "O", "ωB97M-V_charge_e": 0.439, "B3LYP-D4_bond_length_Å": 0.972}, "ωB97M-V_levels_eV": {"highest filled": -10.464, "lowest empty": -0.717}, "ωB97M-V_dipole_D": 9.29, "ωB97M-V_SMD_solvation_energy_kJ_per_mol": -318.6, "B3LYP-D4_zero_point_energy_kJ_per_mol": 450.9, "symmetry_number": 4, "searched": {"relaxations by the learned potential": 528, "constitutions ranked by DFT": 48, "forms that DFT began to relax": 10}, "other_forms": [{"form": "[Cu(C₂H₃O₂)(H₂O)₄]⁺", "spin": "doublet", "shape": "square pyramidal", "donors": {"carboxyl O of C₂H₃O₂": 1, "H₂O": 4}, "free_energy_above_it_with_no_outer_waters_kJ_per_mol": {"ωB97M-V": 0.3, "PBE0-D3(BJ)": -2.8, "r²SCAN-D4": -0.4, "LC-ωPBE-D3(BJ)": -5.4}}, {"form": "[Cu(C₂H₃O₂)(H₂O)₃]⁺", "spin": "doublet", "shape": "square pyramidal", "donors": {"carboxyl O of C₂H₃O₂": 2, "H₂O": 3}, "free_energy_above_it_with_no_outer_waters_kJ_per_mol": {"ωB97M-V": 4.7, "PBE0-D3(BJ)": 3.7, "r²SCAN-D4": 4.8, "LC-ωPBE-D3(BJ)": -3.4}}], "its_clusters_with_outer_waters": [{"hydrogen_bonds_given_to_the_outer_waters": 9, "hydrogen_bonds_taken_from_them": 7, "ωB97M-V_charge_on_them_e": 0.24, "B3LYP-D4_bonds_to_the_centre_Å": {"carboxyl O of C₂H₃O₂": [2.001], "H₂O": [2.024, 2.03, 2.038, 2.409, 2.427]}, "ωB97M-V_chemical_potential_less_that_with_no_outer_waters_kJ_per_mol": -6.1}]}, {"species": "C₂H₃O₂⁻", "spin": "singlet", "ωB97M-V_most_negative_donor's_charge_e": -0.8, "ωB97M-V_levels_eV": {"highest filled": -9.431, "lowest empty": 1.207}, "ωB97M-V_dipole_D": 5.56, "ωB97M-V_SMD_solvation_energy_kJ_per_mol": -301.2, "B3LYP-D4_zero_point_energy_kJ_per_mol": 126.5, "symmetry_number": 1, "searched": {"relaxations by the learned potential": 132, "constitutions ranked by DFT": 1, "forms that DFT began to relax": 1}, "its_clusters_with_outer_waters": [{"hydrogen_bonds_given_to_the_outer_waters": 0, "hydrogen_bonds_taken_from_them": 5, "ωB97M-V_charge_on_them_e": -0.38, "ωB97M-V_chemical_potential_less_that_with_no_outer_waters_kJ_per_mol": -10.3}, {"hydrogen_bonds_given_to_the_outer_waters": 0, "hydrogen_bonds_taken_from_them": 6, "ωB97M-V_charge_on_them_e": -0.39, "ωB97M-V_chemical_potential_less_that_with_no_outer_waters_kJ_per_mol": -15.6}, {"hydrogen_bonds_given_to_the_outer_waters": 0, "hydrogen_bonds_taken_from_them": 5, "ωB97M-V_charge_on_them_e": -0.39, "ωB97M-V_chemical_potential_less_that_with_no_outer_waters_kJ_per_mol": -14.6}]}, {"species": "[Cu(C₂H₃O₂)₂(H₂O)₃]", "spin": "doublet", "spins_tried": ["doublet"], "ωB97M-V_⟨S²⟩": 0.752, "coordination_number": 5, "shape": "square pyramidal", "opposite_each_other": ["H₂O and H₂O", "carboxyl O of C₂H₃O₂ and carboxyl O of C₂H₃O₂"], "bonds_to_the_centre": [{"donor": "carboxyl O of C₂H₃O₂", "B3LYP-D4_lengths_Å": [1.968, 1.968], "ωB97M-V_bond_orders": [0.23, 0.23]}, {"donor": "H₂O", "B3LYP-D4_lengths_Å": [2.02, 2.025, 2.312], "ωB97M-V_bond_orders": [0.18, 0.18, 0.06]}], "ωB97M-V_charges_e": {"Cu": 1.42, "C₂H₃O₂, on average": -0.72, "H₂O, on average": 0.01}, "ωB97M-V_spin_on_the_centre": 0.76, "most_positive_proton": {"on": "O", "ωB97M-V_charge_e": 0.425, "B3LYP-D4_bond_length_Å": 0.971}, "ωB97M-V_levels_eV": {"highest filled": -10.258, "lowest empty": -0.519}, "ωB97M-V_dipole_D": 3.59, "ωB97M-V_SMD_solvation_energy_kJ_per_mol": -90.4, "B3LYP-D4_zero_point_energy_kJ_per_mol": 459.3, "symmetry_number": 2, "searched": {"relaxations by the learned potential": 440, "constitutions ranked by DFT": 55, "forms that DFT began to relax": 12}, "other_forms": [{"form": "[Cu(C₂H₃O₂)₂(H₂O)₄]", "spin": "doublet", "shape": "octahedral", "donors": {"carboxyl O of C₂H₃O₂": 2, "H₂O": 4}, "free_energy_above_it_with_no_outer_waters_kJ_per_mol": {"ωB97M-V": 8.8, "PBE0-D3(BJ)": 13.6, "r²SCAN-D4": 9.9, "LC-ωPBE-D3(BJ)": 15.6}}, {"form": "[Cu(C₂H₃O₂)₂(H₂O)₂]", "spin": "doublet", "shape": "square pyramidal", "donors": {"carboxyl O of C₂H₃O₂": 3, "H₂O": 2}, "free_energy_above_it_with_no_outer_waters_kJ_per_mol": {"ωB97M-V": -2.6, "PBE0-D3(BJ)": -1.0, "r²SCAN-D4": -1.5, "LC-ωPBE-D3(BJ)": -5.0}}], "B3LYP-D4_harmonic_wavenumbers_cm⁻¹": "23i 21 26 38 41 66 78 84 91 110 116 174 181 199 200 211 273 288 315 328 335 389 420 444 462 526 536 615 616 657 671 678 680 932 937 1020 1024 1033 1046 1046 1058 1340 1342 1404 1405 1421 1423 1434 1438 1537 1544 1577 1600 1605 2917 2956 3046 3046 3128 3128 3165 3165 3761 3787 3788 3839", "B3LYP-D4_atoms_Å": "Cu 0.000 0.000 0.000; O 0.361 1.835 -0.615; C -0.071 2.460 -1.650; C 0.428 3.876 -1.815; O -0.851 1.961 -2.497; H -0.046 4.367 -2.673; H 1.520 3.855 -1.960; H 0.230 4.448 -0.896; O -0.520 -1.767 0.694; C -0.079 -2.385 1.729; C -0.549 -3.812 1.889; O 0.699 -1.877 2.572; H -0.224 -4.232 2.848; H -0.138 -4.417 1.065; H -1.646 -3.853 1.810; O -1.077 -0.449 -1.649; O 2.012 -0.789 -0.820; O 0.708 0.577 1.807; H 2.440 -1.391 -0.191; H 0.853 -0.317 2.254; H -1.142 0.451 -2.108; H 2.652 -0.071 -0.948; H -1.980 -0.733 -1.435; H 1.573 1.012 1.736", "forms_compared_with_outer_waters": {"about": "Each is from its own search, and as DFT left it. Their free energies are by ωB97M-V and the learned potential's vibrations, and are unsure by about 10 kJ/mol. ", "forms": [{"form": "[Cu(C₂H₃O₂)₂(H₂O)₃]", "spin": "doublet", "shape": "square pyramidal", "donors": {"carboxyl O of C₂H₃O₂": 2, "H₂O": 3}, "free_energy_kJ_per_mol": 0}, {"form": "[Cu(C₂H₃O₂)₂(H₂O)₄]", "spin": "doublet", "shape": "octahedral", "donors": {"carboxyl O of C₂H₃O₂": 2, "H₂O": 4}, "free_energy_kJ_per_mol": 3}]}, "its_clusters_with_outer_waters": [{"hydrogen_bonds_given_to_the_outer_waters": 4, "hydrogen_bonds_taken_from_them": 6, "ωB97M-V_charge_on_them_e": 0.01, "B3LYP-D4_bonds_to_the_centre_Å": {"carboxyl O of C₂H₃O₂": [2.01, 2.025], "H₂O": [1.973, 1.992, 2.291]}, "ωB97M-V_chemical_potential_less_that_with_no_outer_waters_kJ_per_mol": -7.6}], "the_first_cluster's_B3LYP-D4_atoms_Å": "Cu 0.000 0.000 0.000; O 0.062 1.967 -0.475; C -0.220 2.553 -1.575; C -0.243 4.060 -1.570; O -0.450 1.930 -2.650; H -0.669 4.448 -2.502; H 0.792 4.423 -1.465; H -0.811 4.430 -0.705; O -0.622 -1.801 0.640; C -0.433 -2.387 1.767; C -1.047 -3.755 1.925; O 0.259 -1.901 2.696; H -1.269 -3.961 2.980; H -0.307 -4.496 1.579; H -1.950 -3.862 1.309; O -0.810 -0.489 -1.731; O 2.076 -0.790 -0.559; O 0.619 0.534 1.817; H 2.432 -1.349 0.181; H 0.637 -0.333 2.311; H -0.770 0.346 -2.267; H 2.710 -0.054 -0.697; H -1.770 -0.785 -1.697; H 1.544 0.891 1.771; O -3.300 -1.342 -1.776; H -3.664 -0.874 -2.566; H -3.138 -2.273 -2.060; O 0.000 -3.579 -1.444; H 0.540 -3.067 -2.087; H -0.265 -2.917 -0.767; O 2.033 0.864 -3.540; H 1.937 -0.110 -3.472; H 1.142 1.211 -3.334; O -4.227 0.118 -3.932; H -4.133 -0.371 -4.763; H -3.661 0.922 -4.044; O 3.486 1.477 -1.294; H 4.423 1.397 -1.528; H 2.988 1.334 -2.142; O 1.028 3.717 1.561; H 0.599 3.141 0.893; H 1.843 3.222 1.764; O -2.568 -3.943 -2.398; H -2.547 -4.132 -3.348; H -1.620 -3.872 -2.128; O -2.704 2.402 -4.138; H -2.456 2.632 -5.046; H -1.849 2.303 -3.656; O 2.040 -4.693 0.083; H 2.722 -5.020 -0.523; H 1.316 -4.358 -0.501; O 3.051 1.708 1.495; H 3.240 1.670 0.532; H 3.832 1.335 1.931; O 1.762 -1.947 -2.948; H 2.550 -2.447 -3.208; H 1.964 -1.585 -2.042; O 2.867 -2.434 1.436; H 2.146 -2.260 2.069; H 2.605 -3.279 0.993"}], "run_times": ["a search by a learned potential (OrbMol-v2, with a cheap continuum), with single points by B3LYP-D4 in C-PCM water in PySCF, 3 runs (3 to 23 atoms): 18 to 329 s each on 8 vCPUs (AMD EPYC, Intel Xeon).", "relaxation of the likeliest forms by B3LYP-D4 in C-PCM water, in PySCF, 2 runs (17 to 23 atoms): 119 to 1,152 s each on 8 vCPUs (AMD EPYC).", "a search by a learned potential (OrbMol-v2, with a cheap continuum), with single points and forces by B3LYP-D4 in C-PCM water in PySCF, 2 runs (23 atoms): 574 to 654 s each on 8 vCPUs (AMD EPYC).", "relaxation of the likeliest forms by B3LYP-D4 in C-PCM water, in PySCF, 2 runs (3 to 7 atoms): 17 to 29 s each on 4 vCPUs (AMD EPYC).", "vibrations by B3LYP-D4 in C-PCM water, in PySCF, 2 runs (3 to 7 atoms): 5 to 31 s each on 4 vCPUs (AMD EPYC).", "def2-TZVPD single points in PySCF, in four functionals in SMD water, and in ωB97M-V also in C-PCM and a vacuum, 13 runs (3 to 24 atoms): 11 to 1,776 s each on 4 vCPUs (AMD EPYC).", "vibrations by B3LYP-D4 in C-PCM water, in PySCF, 6 runs (17 to 27 atoms): 261 to 1,352 s each on 16 vCPUs (AMD EPYC).", "a search of outer waters by a learned potential (OrbMol-v2, with a cheap continuum), 6 runs (43 to 63 atoms): 577 to 1,603 s each on 32 vCPUs (AMD EPYC, Intel Xeon).", "relaxation with outer waters by B3LYP-D4 in C-PCM water, in PySCF, 3 runs (59 to 63 atoms): 979 to 1,492 s each on 32 vCPUs (AMD EPYC, Intel Xeon).", "vibrations with outer waters by B3LYP-D4 in C-PCM water, in PySCF, 12 runs (43 to 60 atoms): 1,061 to 2,448 s each on 32 vCPUs (AMD EPYC, Intel Xeon).", "def2-TZVPD single points in PySCF, in three functionals in SMD water, 3 runs (59 to 63 atoms): 977 to 1,680 s each on 32 vCPUs (AMD EPYC).", "relaxation with outer waters by B3LYP-D4 in C-PCM water, in PySCF, 3 runs (43 atoms): 378 to 845 s each on 16 vCPUs (AMD EPYC).", "def2-TZVPD single points in PySCF, in three functionals in SMD water, 3 runs (43 atoms): 897 to 1,159 s each on 8 vCPUs (AMD EPYC).", "a search by a learned potential (OrbMol-v2, with a cheap continuum), with single points and forces by B3LYP-D4 in C-PCM water in PySCF, 2 runs (27 atoms): 868 to 1,011 s each on 16 vCPUs (AMD EPYC).", "relaxation of the likeliest forms by B3LYP-D4 in C-PCM water, in PySCF, 2 runs (24 to 27 atoms): 320 to 943 s each on 16 vCPUs (AMD EPYC, Intel Xeon).", "def2-TZVPD single points in PySCF, in four functionals in SMD water, and in ωB97M-V also in C-PCM and a vacuum (27 atoms): 1,501 s on 8 vCPUs (AMD EPYC)."]}